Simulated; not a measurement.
{"formula": "BiScO4", "space_group": "Cmmm", "property": "point defect", "of": {"defect": "N on O's site", "site": ["O", "4j", 0, 0.1952, 0.5]}, "method": {"name": "r²SCAN supercell at one k-point, searched from several starting structures in PBEsol, corrected for its size, and set against HSE06's band edges", "program": "VASP 6.6.1, with our DFT code for the band edges and the permittivity, and pydefect 0.10.1 for the correction", "known_error": "Twenty-four acceptors' levels were 0.26 eV from measured ones on average, and mostly too deep; formation energies were 0.5 eV off for Schottky and Frenkel pairs, nearly all in halides, and a like calculation of neutral oxygen vacancies was 0.8 eV off."}, "notes": ["Charges from +1 to −1 were calculated, in a supercell of 72 atoms whose images lie 9.7 Å apart. There, at one mean-value k-point, away from Γ, VASP relaxed nine defect structures with PBEsol, and then, with r²SCAN, the best at each charge that the defect held. A relaxation stops, often at its first step in the second functional, once it is predicted to gain under 4 meV more in the first or 8 meV in the second, and that gain is counted. One that runs out of steps may have up to 50 meV left. The size correction (after Kumagai and Oba) uses a static permittivity of 16.5 to 17.6 by axis. Of two sites it is on the one that is lowest at a charge of −1, by 0.58 eV in PBEsol. Its other charges were started only there, and on another site its levels may differ."], "caution": "Some of these results are doubtful; see the notes after them.", "values": {"host_band_gap_eV": 1.75, "stable_charges": [1, 0], "transition_levels": [{"charges": "+1/0", "above_valence_band_eV": 0.07, "below_conduction_band_eV": 1.67}], "formation_energy_with_fermi_level_at_valence_band_top_eV": {"+1": 5.69, "0": 5.76, "-1": 7.82}, "formation_energy_with_fermi_level_in_mid_gap_eV": 5.76, "growth_for_these_energies": {"chemical_potentials_from_elements_at_0_K_eV": {"N": -1.42, "O": 0.0}, "in_equilibrium_with": ["the phases into which the crystal would decompose, in its place", "solid BiO₂ from the Materials Project", "solid Bi₅O₇(NO₃) from the Materials Project"]}, "unpaired_electrons": {"+1": 0, "0": 1}}, "structure": {"cell": {"a": 6.735, "b": 6.992, "c": 3.282}, "sites": [["Bi", "2a", 0, 0, 0], ["Sc", "2c", 0.5, 0, 0.5], ["O", "4g", 0.3059, 0, 0], ["O", "4j", 0, 0.1952, 0.5]], "relaxed_in": "r²SCAN", "starting_structure": "a calculated one from the Alexandria database"}, "ground_state": {"method": "r²SCAN", "program": "our DFT code", "energy_above_hull_meV_per_atom": 22, "magnetic_order": "none"}, "notes_on_the_results": {"notes": ["Aligned by the mean electrostatic potential, HSE06's valence-band top lies 0.81 eV below r²SCAN's, and its conduction-band bottom 0.26 eV above r²SCAN's, whose gap is 0.67 eV with the supercell's settings. These values leave out spin–orbit coupling, which widens the ground state's gap by 0.04 eV. Unless it is said below, a deep level stays put while those edges move, so its depth changes by that edge's shift.", "No negative state was found to be stable in the gap (though the crossing (0/−1) lies only 0.31 eV inside the conduction band).", "At a charge of 0, with one unpaired electron and 78% of the atoms' spin on one N, it has 2 Bi at 2.20 Å and 1 Sc at 2.22 Å, where O had 2 Bi at 2.13 Å and 1 Sc at 2.13 Å. At a charge of +1, it has 2 Bi at 2.20 Å and 1 Sc at 2.20 Å, where O had 2 Bi at 2.13 Å and 1 Sc at 2.13 Å.", "By these energies the crystal can't form from O₂ at 1000 K and 1 bar (−1.10 eV for O), so, of the growths that its competing phases allow, the one that needs the least of that gas is taken, whether or not it is the best. These energies put the crystal 20 meV per atom above its competing phases of other formulas, which is within the functional's error, so it is taken as level with them, which narrows the chemical potentials' range or fixes them.", "The level (+1/0) lies inside r²SCAN's own valence band, and would leave the gap if it moved with that edge to HSE06's. The level (+1/0) lies so near the valence-band top that the charge +1 may not be stable. Only the nearest neighbours are listed, so longer bonds may be left out.", "The remaining notes are on the crystal's structure and ground state.", "At its size, the gap in r²SCAN is typically 20 to 40% too narrow, by our tests, and can be under half the real one."]}, "run_times": {"this_property": ["Our DFT code, r²SCAN single point (6 atoms, 128 k-points): 5 s on 4 vCPUs (AMD EPYC).", "Our DFT code, HSE06 single point with band energies (6 atoms, 216 k-points, bands at 1 k-point): 31 s on 16 vCPUs (AMD EPYC).", "Our DFT code, r²SCAN single point with band energies (6 atoms, 216 k-points, bands at 4 k-points): 6 s on 4 vCPUs (AMD EPYC).", "Our DFT code, r²SCAN DFPT Γ-point phonons, permittivity and Born charges with their ground state (6 atoms, 512 k-points, further k-points of its own for the field's response): 42 s on 16 vCPUs (AMD EPYC).", "pydefect, finite-size charge corrections, 9 runs: 2 to 3 s each on 4 vCPUs (AMD EPYC), summing to 19 s.", "Its runs, timed or not, include those on the perfect crystal, and any on an element, but not those behind its hull of competing phases."]}}